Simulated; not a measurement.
{"material": "amorphous SiO₂/largely crystalline HfO₂ with an oxide layer of 75% P and 25% Y", "family": "dipole layers between amorphous silica and largely crystalline hafnia", "design": {"dopant": "P", "codopant": "Y", "share": 25}, "added_cations_1e14_per_cm2": {"P": 5.44, "Y": 1.81}, "method": "Learned potentials made this structure. NEP89 quenched the two films, and PET-MAD relaxed them, and then, with every mass set to 25 u, melted the middle of the stack at 5000 K, held it at 3200 K for 4.5 ps, cooled it to 1400 K in 9 ps and then to 100 K, and relaxed it. r²SCAN at 500 eV (PAW, Γ point, dipole correction) then relaxed it for up to 12 steps, towards 0.12 eV/Å. Atoms tagged 0 stayed where the potentials put them, and those tagged 2 moved as one body. The undoped stacks' and crystalline oxides' values were calculated beforehand in the DFT code, with the same PAW files. A threshold shift is the vacuum step of a blank, which is the same stack with a layer of HfO₂, less this stack's. Each film's order is measured by the strongest Bragg peak of its outermost 12 cations, which is 1 in a perfect crystal. With only that many atoms, even a glass has a sizeable peak by chance. They are mostly atoms that are held during the melt, so either film can be less ordered nearer the layer. A cell counts only if a chain of bonds to oxygen joins the silica to the hafnia. By our own rule, a bond is within 1.25 times the sum of two covalent radii, or 3.1 Å for Ag, Cd, Hg, Tl, Pb, Bi and Po. This test wasn't applied to the blank's cells, or to those of the check against measurements. In trials with P alone, no chain of bonds joined the silica to the hafnia in 3 of 16 cells. The shift of such a cell is that of two separate faces with the oxide between them, and not of a bonded gate stack.", "check_against_measurements": "This method missed its check: for six elements, differences between mean shifts were 0.32 V off, where 0.25 was allowed and predicting no change gives 0.44. That supports a large change's direction, and not its size. The other quantities are unchecked. No measured shift was compared for P. Measured with Y alone, in other stacks: −0.14 V for 0.1 nm of its oxide, and −0.22 V for 0.7 nm (Zheng et al., IEEE Transactions on Electron Devices, 2022).", "limits": "There is no silicon channel, gate metal or fixed charge, and the layer was put at the interface by hand. The potentials have no explicit long-range electrostatics. PET-MAD's energies favour large dipoles more than r²SCAN's do, so it probably exaggerates differences between layers. The slab's free faces can set its gap. The melt's height is fixed by an assumed volume for each oxide, which the added thickness mostly repeats.", "zero_of_the_shifts": "The blank only adds HfO₂ to HfO₂, which should shift nothing, yet its vacuum step lies 0.26 ± 0.05 V from that of the stack with no layer, for an unknown cause. So the zero of these shifts is unsure by about that much, and those from the blank were mostly more negative than the measured ones.", "threshold_shift_of_all_cells_V": {"mean": -0.42, "standard_error": 0.111, "cells": 114, "mean_from_the_stack_with_no_layer": -0.139}, "r2SCAN": {"vacuum_step_hafnia_less_silica_eV": 1.454, "slab_gap_eV": 2.751, "highest_filled_state_shares": {"O": 0.95, "Si": 0.0, "Hf": 0.05, "P": 0.0, "Y": 0.0}, "lowest_empty_state_shares": {"O": 0.71, "Si": 0.26, "Hf": 0.0, "P": 0.0, "Y": 0.02}, "threshold_shift_V": -2.85, "largest_force_left_eV_per_angstrom": 0.039, "dopants": {"P": {"effective_coordination_number": 3.88, "oxygen_bond_angstrom": 1.535, "share_of_its_oxygens_on_Si": 0.05, "share_of_its_oxygens_on_Hf": 0.57}, "Y": {"effective_coordination_number": 4.7, "oxygen_bond_angstrom": 2.236, "share_of_its_oxygens_on_Si": 0.2, "share_of_its_oxygens_on_Hf": 0.3}}, "strongest_Bragg_peak_of_the_outermost": {"Hf": 1.0, "Si": 0.65}, "fewest_bonds_to_cut_to_part_the_films": 5, "Si_O_Si_bridges": 47, "oxygens_on_one_Si": 2, "O_O_bonds": 0}, "structure_from_the_learned_potentials": {"cell_angstrom": [10.5, 10.5, 30.0], "elements": "O O Si O Si O O O O O Si Si O O O O O O O Si O O Si O O O O O Si O O O O Si O Si O Si O O Si O O O Si O O O Si O Si Si Si Si Si O O O O O O O O O Si Si Si Si O Si O Si O O O Hf O O O O O O O Hf Hf O O O O O Hf Hf O O O O O O Hf Hf O O Hf O Hf O O Hf Hf O Hf Hf O O Hf O Hf O O Hf O O O O O O Hf O Hf O O Hf O O O Hf O Hf Hf O O Hf Hf O O P O P O O P P O O O O Y O O O Y O O O O P P O O O", "tags": "11101100100001111100010011001010101110101001101101000000001100000111111121221212111222211121221111211111122112211222122221212222112211121122211211111111111111111111111111", "positions_angstrom": [[1.949, 3.579, 11.814], [10.216, 4.664, 9.506], [1.955, 0.528, 9.502], [2.556, 7.418, 8.685], [1.06, 2.256, 11.741], [7.344, 2.022, 12.774], [2.048, 0.667, 7.858], [3.734, 3.728, 5.924], [1.36, 9.576, 9.84], [0.396, 8.59, 7.64], [4.088, 7.032, 8.334], [5.14, 9.681, 6.805], [4.251, 5.845, 7.247], [1.913, 1.234, 12.702], [3.382, 9.748, 13.119], [8.384, 4.268, 12.251], [0.127, 7.351, 9.783], [0.677, 5.771, 11.656], [7.866, 5.01, 7.535], [4.957, 4.532, 6.608], [5.914, 10.472, 8.007], [8.269, 0.006, 9.204], [1.022, 4.642, 8.498], [4.654, 8.32, 7.544], [6.423, 1.406, 10.435], [6.566, 8.89, 10.239], [7.579, 8.41, 7.836], [7.849, 2.363, 8.274], [8.679, 2.698, 12.166], [9.134, 9.117, 5.763], [10.217, 2.391, 12.745], [1.551, 3.405, 7.586], [7.122, 4.21, 9.92], [1.189, 8.236, 8.988], [6.233, 10.196, 12.532], [10.086, 6.023, 10.458], [5.0, 7.901, 11.974], [7.139, 3.821, 8.354], [3.396, 5.796, 11.766], [9.204, 5.132, 5.392], [2.077, 5.07, 11.207], [6.347, 9.361, 5.73], [3.873, 10.435, 6.132], [2.215, 4.951, 9.578], [6.419, 8.704, 11.849], [7.524, 7.031, 5.649], [6.07, 5.577, 11.795], [1.012, 1.679, 10.221], [2.306, 0.413, 6.274], [3.265, 0.501, 10.539], [7.704, 5.474, 5.986], [7.001, 9.549, 8.83], [0.225, 5.644, 5.78], [2.143, 3.384, 6.044], [7.676, 8.526, 6.21], [5.615, 3.677, 7.825], [6.231, 4.824, 5.58], [2.024, 1.841, 5.541], [4.854, 6.594, 9.681], [8.906, 2.116, 10.682], [0.423, 7.21, 5.324], [0.58, 5.734, 7.373], [1.295, 9.807, 5.608], [1.266, 4.502, 5.215], [0.193, 8.676, 6.048], [4.796, 6.456, 11.296], [7.487, 5.125, 11.19], [7.862, 1.492, 9.628], [8.532, 6.291, 10.788], [6.142, 1.231, 12.025], [4.608, 1.603, 12.427], [3.347, 0.606, 12.174], [9.161, 6.814, 22.95], [4.654, 4.198, 16.506], [7.411, 9.567, 24.724], [5.664, 8.278, 24.344], [3.807, 3.038, 20.887], [2.165, 4.294, 22.76], [3.026, 2.893, 15.129], [3.915, 1.884, 24.783], [5.649, 2.365, 19.449], [5.07, 10.295, 18.725], [5.776, 7.927, 19.134], [9.167, 3.035, 24.348], [0.413, 0.45, 23.25], [5.669, 4.286, 22.764], [0.417, 1.884, 24.777], [7.124, 0.071, 20.834], [0.581, 0.269, 21.146], [2.08, 2.816, 19.11], [9.162, 8.279, 24.343], [1.167, 7.169, 18.245], [3.908, 9.568, 24.718], [7.412, 7.126, 24.771], [4.118, 5.469, 21.135], [2.135, 0.259, 19.112], [9.572, 7.058, 18.064], [6.976, 8.026, 16.332], [7.413, 5.695, 23.244], [7.459, 1.382, 19.374], [9.324, 4.872, 16.098], [3.948, 0.278, 21.064], [5.46, 9.434, 20.567], [7.385, 5.364, 21.066], [2.084, 9.431, 20.65], [3.91, 7.128, 24.77], [3.913, 4.323, 24.716], [2.068, 4.221, 20.618], [0.518, 1.493, 19.579], [0.408, 9.569, 24.715], [3.911, 5.697, 23.244], [8.437, 6.63, 16.648], [7.776, 2.939, 20.542], [7.417, 1.882, 24.785], [3.914, 0.45, 23.256], [0.415, 4.325, 24.712], [5.014, 8.714, 17.342], [5.667, 9.537, 22.766], [2.164, 6.816, 22.946], [5.667, 3.032, 24.351], [2.166, 1.564, 22.962], [9.307, 1.103, 18.755], [5.663, 6.81, 22.954], [0.911, 8.098, 19.921], [2.16, 9.54, 22.76], [9.165, 4.289, 22.761], [2.166, 3.036, 24.346], [5.666, 1.561, 22.969], [3.761, 1.602, 19.393], [0.305, 2.933, 16.624], [9.164, 1.565, 22.964], [7.414, 0.447, 23.257], [0.388, 5.501, 21.129], [0.257, 3.026, 20.838], [3.162, 8.108, 18.203], [2.162, 8.28, 24.34], [3.802, 8.195, 20.891], [5.742, 3.957, 20.716], [0.412, 5.699, 23.238], [7.418, 4.323, 24.719], [9.157, 9.54, 22.764], [9.22, 4.446, 20.64], [4.084, 6.733, 19.546], [0.413, 7.129, 24.766], [3.899, 1.912, 17.289], [5.47, 5.239, 17.362], [0.898, 8.65, 16.746], [10.363, 4.33, 17.124], [5.28, 4.964, 18.871], [9.718, 4.207, 18.534], [0.277, 8.856, 15.402], [6.526, 1.157, 16.021], [2.518, 0.172, 15.3], [5.462, 2.18, 15.344], [6.923, 5.217, 17.005], [6.944, 1.703, 17.343], [7.66, 9.279, 14.668], [1.012, 5.336, 17.128], [10.241, 10.255, 15.08], [5.803, 10.293, 16.047], [1.053, 1.732, 15.045], [3.886, 8.564, 15.333], [9.566, 7.898, 15.176], [7.68, 0.968, 15.064], [7.542, 8.142, 12.819], [4.165, 2.748, 16.092], [2.894, 9.394, 14.594], [1.492, 8.589, 14.342], [4.747, 6.538, 17.122], [2.342, 5.757, 19.258]]}, "structure_after_r2SCAN": {"cell_angstrom": [10.5, 10.5, 30.0], "elements": "O O Si O Si O O O O O Si Si O O O O O O O Si O O Si O O O O O Si O O O O Si O Si O Si O O Si O O O Si O O O Si O Si Si Si Si Si O O O O O O O O O Si Si Si Si O Si O Si O O O Hf O O O O O O O Hf Hf O O O O O Hf Hf O O O O O O Hf Hf O O Hf O Hf O O Hf Hf O Hf Hf O O Hf O Hf O O Hf O O O O O O Hf O Hf O O Hf O O O Hf O Hf Hf O O Hf Hf O O P O P O O P P O O O O Y O O O Y O O O O P P O O O", "tags": "11101100100001111100010011001010101110101001101101000000001100000111111121221212111222211121221111211111122112211222122221212222112211121122211211111111111111111111111111", "positions_angstrom": [[2.026, 3.565, 11.793], [10.218, 4.65, 9.49], [1.984, 0.522, 9.488], [2.556, 7.418, 8.685], [1.135, 2.242, 11.723], [7.385, 2.065, 12.707], [2.048, 0.667, 7.858], [3.734, 3.728, 5.924], [1.367, 9.579, 9.833], [0.396, 8.59, 7.64], [4.088, 7.032, 8.334], [5.14, 9.681, 6.805], [4.251, 5.845, 7.247], [2.016, 1.182, 12.616], [3.545, 9.671, 12.866], [8.48, 4.261, 12.202], [0.147, 7.334, 9.782], [0.688, 5.739, 11.642], [7.866, 5.01, 7.535], [4.957, 4.532, 6.608], [5.914, 10.472, 8.007], [8.292, -0.01, 9.165], [1.022, 4.642, 8.498], [4.654, 8.32, 7.544], [6.47, 1.385, 10.394], [6.556, 8.865, 10.2], [7.579, 8.41, 7.836], [7.849, 2.363, 8.274], [8.759, 2.681, 12.141], [9.134, 9.117, 5.763], [10.294, 2.359, 12.684], [1.551, 3.405, 7.586], [7.138, 4.197, 9.911], [1.189, 8.236, 8.988], [6.337, 10.186, 12.46], [10.095, 6.005, 10.456], [5.121, 7.845, 11.986], [7.139, 3.821, 8.354], [3.416, 5.817, 11.745], [9.204, 5.132, 5.392], [2.105, 5.064, 11.207], [6.347, 9.361, 5.73], [3.873, 10.435, 6.132], [2.217, 4.951, 9.568], [6.507, 8.69, 11.824], [7.524, 7.031, 5.649], [6.092, 5.505, 11.784], [1.072, 1.689, 10.193], [2.306, 0.413, 6.274], [3.341, 0.494, 10.423], [7.704, 5.474, 5.986], [7.001, 9.549, 8.83], [0.225, 5.644, 5.78], [2.143, 3.384, 6.044], [7.676, 8.526, 6.21], [5.615, 3.677, 7.825], [6.231, 4.824, 5.58], [2.024, 1.841, 5.541], [4.862, 6.588, 9.673], [8.964, 2.1, 10.644], [0.423, 7.21, 5.324], [0.58, 5.734, 7.373], [1.295, 9.807, 5.608], [1.266, 4.502, 5.215], [0.193, 8.676, 6.048], [4.845, 6.429, 11.298], [7.522, 5.096, 11.187], [7.906, 1.477, 9.613], [8.537, 6.273, 10.741], [6.215, 1.219, 11.992], [4.675, 1.598, 12.329], [3.451, 0.58, 12.057], [9.551, 6.566, 22.663], [5.061, 3.972, 16.162], [7.802, 9.319, 24.436], [6.054, 8.03, 24.056], [4.188, 2.795, 20.606], [2.556, 4.046, 22.473], [3.379, 2.642, 14.876], [4.306, 1.636, 24.495], [6.039, 2.117, 19.181], [5.492, 10.046, 18.445], [6.174, 7.667, 18.856], [9.558, 2.788, 24.061], [0.803, 0.202, 22.962], [6.06, 4.038, 22.476], [0.807, 1.636, 24.49], [7.516, -0.162, 20.548], [0.971, 0.031, 20.848], [2.463, 2.578, 18.821], [9.552, 8.031, 24.055], [1.578, 6.942, 17.997], [4.299, 9.32, 24.43], [7.803, 6.879, 24.483], [4.537, 5.224, 20.837], [2.528, 0.021, 18.814], [9.972, 6.874, 17.783], [7.41, 7.807, 16.116], [7.803, 5.447, 22.956], [7.847, 1.151, 19.098], [9.751, 4.66, 15.778], [4.344, 0.024, 20.768], [5.87, 9.184, 20.308], [7.753, 5.127, 20.76], [2.49, 9.215, 20.382], [4.301, 6.881, 24.482], [4.303, 4.076, 24.428], [2.438, 3.969, 20.336], [0.895, 1.242, 19.292], [0.799, 9.322, 24.427], [4.302, 5.449, 22.956], [8.833, 6.384, 16.409], [8.176, 2.697, 20.252], [7.808, 1.634, 24.497], [4.304, 0.202, 22.968], [0.805, 4.077, 24.424], [5.432, 8.482, 17.1], [6.057, 9.289, 22.478], [2.554, 6.569, 22.658], [6.058, 2.784, 24.063], [2.556, 1.316, 22.674], [9.689, 0.838, 18.444], [6.053, 6.563, 22.666], [1.331, 7.864, 19.655], [2.551, 9.292, 22.472], [9.556, 4.041, 22.473], [2.556, 2.788, 24.059], [6.057, 1.313, 22.681], [4.147, 1.374, 19.129], [0.664, 2.723, 16.46], [9.554, 1.317, 22.677], [7.805, 0.2, 22.969], [0.775, 5.259, 20.824], [0.627, 2.79, 20.517], [3.574, 7.855, 17.875], [2.552, 8.033, 24.052], [4.197, 7.952, 20.59], [6.135, 3.713, 20.44], [0.803, 5.451, 22.951], [7.808, 4.075, 24.431], [9.548, 9.292, 22.476], [9.595, 4.222, 20.374], [4.478, 6.483, 19.28], [0.804, 6.881, 24.478], [4.306, 1.702, 17.022], [5.864, 5.006, 17.053], [1.271, 8.448, 16.508], [10.738, 4.154, 16.871], [5.642, 4.706, 18.547], [10.041, 4.088, 18.246], [0.65, 8.6, 15.165], [6.931, 0.976, 15.748], [2.864, -0.081, 15.144], [5.817, 1.922, 15.039], [7.326, 4.957, 16.717], [7.322, 1.56, 17.054], [8.122, 9.11, 14.55], [1.414, 5.12, 16.848], [10.58, 9.992, 14.839], [6.281, 10.076, 15.794], [1.396, 1.48, 14.981], [4.312, 8.368, 14.956], [9.974, 7.619, 14.911], [8.096, 0.818, 14.789], [7.716, 8.118, 12.666], [4.545, 2.522, 15.813], [3.232, 9.188, 14.359], [1.858, 8.346, 14.106], [5.174, 6.308, 16.773], [2.733, 5.522, 18.984]]}, "notes_on_the_results": {"note": "This is one small cell. Its step scatters from cell to cell by 0.6 to 1.2 V, depending on the layer, so only the mean of many is a prediction. A state's shares are as the DFT code divides it among the atoms, and another division would give other shares. In 26 of the 114 cells in the mean, cutting 3 bonds or fewer would part the two films. The other 88 have a mean shift of −0.44 ± 0.13 V."}, "run_times": ["melt and quench of 2 cells with the learned potential PET-MAD, 64 runs (170 atoms): 2,610 to 5,539 s each on 4 vCPUs (AMD EPYC, Intel Xeon).", "r²SCAN relaxation, 128 runs (170 atoms): 126 to 662 s each on 16 vCPUs (AMD EPYC, Intel Xeon).", "HSE06 single point, 3 runs (170 atoms): 481 to 887 s each on 16 vCPUs (AMD EPYC, Intel Xeon)."]}